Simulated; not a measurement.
{"material": "amorphous Ti₀.₉Ta₀.₁O₂.₀₅ on monolayer MoSe₂", "family": "amorphous insulators on monolayer channels", "design": {"channel": "MoSe2", "host": "Ti", "guest": "Ta", "share": 0.1, "nitrogen": 0}, "what": "one cell of amorphous Ti₀.₉Ta₀.₁O₂.₀₅", "formula": "Ta4Ti31O72", "method": "Quenched from the melt with the learned potential PET-MAD, which also gave the vibrations, and relaxed with its cell in r²SCAN (our DFT code). The gap with vibrations is from one snapshot, so its difference from the gap at rest is noisy. A gap is at Γ. It passes over one filled level for every 20 anions, and up to as many empty ones that are spread over fewer than ten atoms. Our DFT code is version 0.2.0, and VASP is version 6.6.1, in our patched build r10. PET-MAD gives forces in two ways, as the gradient of its energy and by a quicker direct prediction, which needn't agree with it. This cell was quenched with the gradient, and the glasses in the method's own check against measurements with the direct forces. The optical permittivity is from r²SCAN in VASP.", "check_against_measurements": {"summary": "This method failed its check, against 20 barriers for holes by photoemission on MoS₂ and WS₂ of one or more layers. A change of insulator was 1.31 eV off (root mean square), where 0.5 was allowed and predicting no change gives 1.28. The values were 1.0 eV off, and the worst, one each of TiO₂ and ZnO, 2.5 eV. Three changes of channel on silica were 0.95 eV off, against 0.57. Six conduction edges by internal photoemission were from 0.4 eV too low to 1.4 eV too high. These figures are from before hydrogen was tethered to the anions in the melt. The channel's gap, which the barrier for electrons subtracts, is unchecked, as are the density, the permittivity and the bonds.", "properties": {}}, "caveats": ["By our own rule, a cell is partly crystallised if its cations' strongest Bragg peak is over half a perfect crystal's. Glassy ones have 0.15 to 0.4 of it, and some lie between.", "The hybrid's gaps of these glasses can miss those of real films by about 2 eV either way. Silica's is 9.9 eV against a measured 8.9 (Afanas'ev and Stesmans, 2000)."], "quench_ps": 13.8, "partly_crystallised": false, "density_g_cm3": 3.77, "optical_permittivity_zz": 4.479, "gap_ev": {"r2scan": 3.276, "hse06": 4.467, "dielectric_dependent_pbe0": 4.978, "dielectric_dependent_pbe0_with_vibrations": 4.557}, "cations": {"Ta": {"anions_around": 5.5, "median_bond_angstrom": 1.931}, "Ti": {"anions_around": 5.097, "median_bond_angstrom": 1.902}}, "largest_force_left_ev_angstrom": 0.054, "structure_from_learned_potential": {"lattice_angstrom": [[11.499, 0.0, 0.0], [0.0, 11.499, 0.0], [0.0, 0.0, 11.499]], "sites_fractional": [["Ti", 0.6013, 0.9782, 0.2047], ["O", 0.1398, 0.8067, 0.6178], ["O", 0.7099, 0.0573, 0.1288], ["Ti", 0.6345, 0.419, 0.399], ["O", 0.2184, 0.3423, 0.786], ["O", 0.4264, 0.4469, 0.095], ["O", 0.6354, 0.8088, 0.5988], ["O", 0.8612, 0.2337, 0.6149], ["O", 0.0468, 0.9612, 0.0878], ["O", 0.2464, 0.0391, 0.7028], ["O", 0.9499, 0.7981, 0.4817], ["O", 0.1456, 0.7713, 0.2404], ["O", 0.3576, 0.8397, 0.7259], ["O", 0.788, 0.4506, 0.4112], ["Ti", 0.0719, 0.3712, 0.8758], ["Ta", 0.0265, 0.0771, 0.9707], ["Ti", 0.2034, 0.1709, 0.7891], ["O", 0.245, 0.6099, 0.7765], ["Ti", 0.9451, 0.4622, 0.3973], ["Ti", 0.6719, 0.9711, 0.6262], ["O", 0.4249, 0.6791, 0.6049], ["Ti", 0.5284, 0.3716, 0.9923], ["Ti", 0.743, 0.264, 0.7261], ["O", 0.8778, 0.7376, 0.2267], ["O", 0.9176, 0.608, 0.6], ["O", 0.9235, 0.4276, 0.9037], ["O", 0.7683, 0.8749, 0.8733], ["Ti", 0.4409, 0.3019, 0.7254], ["O", 0.0207, 0.5999, 0.3639], ["O", 0.0457, 0.9206, 0.3455], ["O", 0.2575, 0.5385, 0.1765], ["O", 0.8555, 0.083, 0.9405], ["Ti", 0.5094, 0.1395, 0.4415], ["Ti", 0.7216, 0.7293, 0.8947], ["O", 0.5658, 0.454, 0.2657], ["Ti", 0.2601, 0.3823, 0.1269], ["O", 0.3851, 0.7101, 0.1389], ["O", 0.7904, 0.2827, 0.1036], ["O", 0.4602, 0.3896, 0.8517], ["Ti", 0.7996, 0.4066, 0.0085], ["Ta", 0.9989, 0.211, 0.536], ["O", 0.5672, 0.7239, 0.8368], ["Ta", 0.8833, 0.5464, 0.7498], ["Ti", 0.3912, 0.9995, 0.7817], ["Ti", 0.3284, 0.1229, 0.2386], ["Ti", 0.0447, 0.2441, 0.2397], ["O", 0.4926, 0.0715, 0.2855], ["Ti", 0.8888, 0.6526, 0.0712], ["O", 0.3755, 0.1734, 0.8043], ["O", 0.5901, 0.2771, 0.6871], ["Ti", 0.8147, 0.7376, 0.5758], ["Ti", 0.3715, 0.8635, 0.0625], ["Ti", 0.4058, 0.5416, 0.5237], ["O", 0.1608, 0.3881, 0.006], ["Ti", 0.854, 0.9803, 0.7973], ["O", 0.5888, 0.2674, 0.4246], ["O", 0.9857, 0.1758, 0.3801], ["O", 0.5794, 0.6694, 0.2474], ["O", 0.7856, 0.4275, 0.713], ["O", 0.682, 0.8846, 0.3029], ["O", 0.8241, 0.8975, 0.647], ["O", 0.2328, 0.58, 0.5634], ["O", 0.0061, 0.9746, 0.8327], ["O", 0.8677, 0.6369, 0.9029], ["O", 0.5403, 0.9547, 0.7273], ["O", 0.1605, 0.2116, 0.5994], ["O", 0.0211, 0.3759, 0.5063], ["O", 0.0521, 0.4835, 0.7445], ["O", 0.7408, 0.0856, 0.7302], ["Ti", 0.1373, 0.9454, 0.2156], ["O", 0.654, 0.4656, 0.9834], ["O", 0.2349, 0.7923, 0.0118], ["O", 0.425, 0.1304, 0.5856], ["O", 0.0069, 0.041, 0.5784], ["O", 0.0145, 0.1968, 0.089], ["O", 0.7368, 0.7234, 0.0518], ["O", 0.1784, 0.3283, 0.2482], ["O", 0.7551, 0.2749, 0.8811], ["O", 0.0409, 0.22, 0.8383], ["O", 0.1888, 0.0978, 0.928], ["O", 0.5742, 0.2231, 0.0111], ["O", 0.7494, 0.6958, 0.4351], ["O", 0.3813, 0.5653, 0.3672], ["O", 0.049, 0.6468, 0.0666], ["O", 0.2208, 0.9772, 0.4757], ["Ti", 0.7154, 0.7359, 0.2869], ["Ti", 0.2714, 0.108, 0.5384], ["O", 0.7662, 0.6724, 0.727], ["O", 0.3901, 0.9535, 0.9257], ["O", 0.3457, 0.2328, 0.1353], ["O", 0.5271, 0.8924, 0.1032], ["Ti", 0.5169, 0.7829, 0.7033], ["O", 0.5552, 0.4989, 0.5106], ["Ti", 0.1947, 0.6805, 0.116], ["Ti", 0.9989, 0.7485, 0.3314], ["Ti", 0.7284, 0.1682, 0.0188], ["Ta", 0.4453, 0.5731, 0.2177], ["O", 0.3052, 0.9593, 0.1762], ["O", 0.8462, 0.5141, 0.1175], ["O", 0.9612, 0.3746, 0.2694], ["O", 0.3626, 0.4116, 0.625], ["Ti", 0.2104, 0.4842, 0.6912], ["O", 0.3391, 0.1734, 0.3957], ["O", 0.6266, 0.0411, 0.4965], ["Ti", 0.2613, 0.722, 0.6614], ["Ti", 0.0708, 0.916, 0.5166], ["O", 0.1642, 0.1015, 0.2496]]}, "structure_after_r2scan": {"lattice_angstrom": [[11.651, -0.005, 0.006], [-0.005, 11.726, -0.124], [0.006, -0.124, 10.833]], "sites_fractional": [["Ti", 0.6007, 0.9695, 0.1867], ["O", 0.1465, 0.8149, 0.6147], ["O", 0.7283, 0.0357, 0.1361], ["Ti", 0.6363, 0.3858, 0.3893], ["O", 0.2215, 0.3534, 0.7801], ["O", 0.4237, 0.4565, 0.1354], ["O", 0.6408, 0.8055, 0.592], ["O", 0.8392, 0.2267, 0.5992], ["O", 0.07, 0.9623, 0.1046], ["O", 0.2414, 0.0387, 0.686], ["O", 0.9511, 0.791, 0.4898], ["O", 0.1479, 0.7869, 0.2497], ["O", 0.3641, 0.85, 0.7164], ["O", 0.7827, 0.4347, 0.4093], ["Ti", 0.0642, 0.3715, 0.8614], ["Ta", 0.0319, 0.0661, 0.9853], ["Ti", 0.2012, 0.1854, 0.7572], ["O", 0.2485, 0.6323, 0.791], ["Ti", 0.9356, 0.4707, 0.4189], ["Ti", 0.6794, 0.9669, 0.625], ["O", 0.4307, 0.6829, 0.6033], ["Ti", 0.5375, 0.3429, 0.0704], ["Ti", 0.7337, 0.2573, 0.7303], ["O", 0.8746, 0.7451, 0.2219], ["O", 0.904, 0.5872, 0.5797], ["O", 0.9191, 0.4225, 0.9021], ["O", 0.7763, 0.8673, 0.8869], ["Ti", 0.4359, 0.3279, 0.7682], ["O", 0.0104, 0.6019, 0.3562], ["O", 0.0175, 0.9306, 0.3489], ["O", 0.2511, 0.5645, 0.134], ["O", 0.8678, 0.0791, 0.9473], ["Ti", 0.5202, 0.1227, 0.4395], ["Ti", 0.721, 0.7274, 0.896], ["O", 0.5906, 0.3551, 0.2363], ["Ti", 0.2632, 0.3954, 0.1167], ["O", 0.3752, 0.7471, 0.1519], ["O", 0.798, 0.2735, 0.1252], ["O", 0.4438, 0.3726, 0.9203], ["Ti", 0.7994, 0.3936, 0.0229], ["Ta", 0.9939, 0.2188, 0.5609], ["O", 0.5701, 0.7267, 0.8387], ["Ta", 0.8782, 0.5358, 0.7456], ["Ti", 0.3923, 0.0114, 0.7552], ["Ti", 0.3398, 0.1366, 0.2266], ["Ti", 0.0574, 0.2572, 0.2499], ["O", 0.5029, 0.075, 0.2699], ["Ti", 0.8903, 0.6453, 0.0759], ["O", 0.3675, 0.1845, 0.7728], ["O", 0.5796, 0.2821, 0.7217], ["Ti", 0.8097, 0.7304, 0.5649], ["Ti", 0.3656, 0.8888, 0.046], ["Ti", 0.4102, 0.5458, 0.5246], ["O", 0.1484, 0.3825, 0.0034], ["Ti", 0.8598, 0.9724, 0.8029], ["O", 0.5928, 0.2538, 0.4654], ["O", 0.0021, 0.1856, 0.3915], ["O", 0.5758, 0.6247, 0.2375], ["O", 0.7784, 0.4197, 0.7141], ["O", 0.644, 0.8528, 0.2853], ["O", 0.8256, 0.8915, 0.647], ["O", 0.2334, 0.5864, 0.5672], ["O", 0.009, 0.9595, 0.8413], ["O", 0.8593, 0.6295, 0.9042], ["O", 0.549, 0.9539, 0.7307], ["O", 0.1769, 0.2099, 0.5766], ["O", 0.0077, 0.3802, 0.5326], ["O", 0.0545, 0.4999, 0.7527], ["O", 0.7438, 0.0788, 0.737], ["Ti", 0.1441, 0.9623, 0.2572], ["O", 0.6521, 0.435, 0.0086], ["O", 0.2412, 0.8042, 0.9866], ["O", 0.4253, 0.0624, 0.5657], ["O", 0.0054, 0.0457, 0.5934], ["O", 0.0144, 0.1944, 0.0986], ["O", 0.7271, 0.7082, 0.0664], ["O", 0.1941, 0.3474, 0.2489], ["O", 0.7669, 0.264, 0.8918], ["O", 0.0347, 0.2434, 0.7575], ["O", 0.1619, 0.1323, 0.9107], ["O", 0.5866, 0.1974, 0.0298], ["O", 0.7512, 0.6865, 0.4171], ["O", 0.3597, 0.5869, 0.3679], ["O", 0.0447, 0.666, 0.0611], ["O", 0.2042, 0.9724, 0.4404], ["Ti", 0.7038, 0.7178, 0.2572], ["Ti", 0.2733, 0.094, 0.5167], ["O", 0.7666, 0.6655, 0.722], ["O", 0.3718, 0.9898, 0.914], ["O", 0.3622, 0.2487, 0.1218], ["O", 0.5256, 0.9027, 0.0637], ["Ti", 0.5212, 0.7905, 0.7004], ["O", 0.5435, 0.4891, 0.4735], ["Ti", 0.1895, 0.7072, 0.1017], ["Ti", 0.9989, 0.7478, 0.3263], ["Ti", 0.7393, 0.1589, 0.0336], ["Ta", 0.4168, 0.6046, 0.2119], ["O", 0.3104, 0.9762, 0.1749], ["O", 0.8524, 0.5107, 0.1295], ["O", 0.9752, 0.3819, 0.2846], ["O", 0.378, 0.4448, 0.6566], ["Ti", 0.2181, 0.5032, 0.7053], ["O", 0.3572, 0.1785, 0.3948], ["O", 0.6423, 0.03, 0.483], ["Ti", 0.2651, 0.7314, 0.661], ["Ti", 0.058, 0.9192, 0.5233], ["O", 0.1798, 0.1211, 0.2539]]}, "run_times": ["r²SCAN and HSE06 on the channel in our DFT code, 2 runs (3 to 12 atoms): 10 to 58 s each on 16 vCPUs (AMD EPYC).", "melt and quench of the film with PET-MAD, 16 runs (134 atoms): 2,154 to 2,543 s each on 4 vCPUs (AMD EPYC, Intel Xeon).", "relaxation of the sheet on the film with PET-MAD and D3, 16 runs (170 atoms): 380 to 1,174 s each on 4 vCPUs (AMD EPYC, Intel Xeon).", "r²SCAN+rVV10 relaxation of the stack in our DFT code, 16 runs (170 atoms): 89 to 233 s each on 16 vCPUs (AMD EPYC, Intel Xeon).", "melt, quench and vibrations of the glass with PET-MAD, on its energy's gradient, 6 runs (107 atoms): 3,656 to 4,447 s each on 4 vCPUs (AMD EPYC).", "r²SCAN relaxation of the glass in our DFT code, 6 runs (107 atoms): 217 to 1,549 s each on 16 vCPUs (AMD EPYC, Intel Xeon).", "levels of the glass in our DFT code, once with HSE06 and twice with dielectric-dependent PBE0, 6 runs (107 atoms): 373 to 1,463 s each on 16 vCPUs (AMD EPYC, Intel Xeon)."]}